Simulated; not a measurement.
{"series": "H beside an impurity on one In site of amorphous In₃GaZn₂O₈ (at In5) in a stack of amorphous HfO₂ on amorphous In₃GaZn₂O₈, by the impurity", "what_changes": "the impurity", "about": "These values are gathered from the members' own records, and the series may have further members that aren't given here. A pair of members is compared in the methods that have both. The methods disagree on it if two put it in opposite orders, each by more than any stated margin, and it's otherwise too close to tell if one is within that margin. Signs are counted likewise. A percentage is null where the mean size is within the margin. Agreement between methods doesn't show that they're right.", "quantities": [{"quantity": "the binding energy against the free atoms or radicals, in eV, with the Fermi level at mid-gap in amorphous In₃GaZn₂O₈", "methods_and_checks": ["Plane-wave PAW DFT, with waves that fade out about a cutoff of 510 eV and end at 561, the one k-point (¼, ¼, ¼) and 0.01 eV of Gaussian smearing. The meta-GGA r²SCAN and the screened hybrid HSE06 each relaxed all the atoms, at a fixed lattice. The learned potential PET-MAD proposed the forms. Each defect is in its lowest held charge, and a group such as OH is whole unless a note says otherwise. A layer's band edges are calculated apart, in the same functional on a k-mesh, and lined up by the potential at its inner atoms. They are the bulk material's, and lack a thin layer's confinement, though a monolayer's are those of the lone sheet. A crystal's have r²SCAN's shift from spin–orbit coupling, which nothing else has, and a glass's lie in the tails of its bands. Against 10 measured activation energies of H₂'s reaction with dangling bonds and of the H's loss, with zero-point terms, HSE06 was 0.35 eV off on average (16% of their size). That missed our marks, but beat predicting no change between like cases. The others' mean misses were: HISS 0.36 eV (17%), r²SCAN 0.39 eV (18%). At the Si and Ge of a channel, its barriers counted from H₂ in the gas were on average 0.33 eV too low (21%), and its energies to free an H atom 0.48 eV too high (18%). Some of the measured barriers count from H₂ dissolved in the oxide, which could move that first error by 0.1 eV (6%) either way. Those are all in Si, SiGe, SiC or SiO₂, and no other material's, passivant's or step's energy was checked. r²SCAN's anharmonic X–H stretches were on average 2.6% from 12 measured ones, some of them on free surfaces. That failed our check, as it did no better between like cases than predicting no change. Against 10 measured levels of dangling bonds at Si and SiC under SiO₂, HSE06 was 0.58 eV off on average (28% of the gap). That failed our check, as it did no better between like cases than predicting no change. On Si its +1/0 levels were on average 0.31 eV too low (28%), and its 0/−1 levels 0.13 eV too high (12%). On SiC those of a C adatom over a second-layer C, which may not be the measured centre, were 2.01 eV too high (62%). Against 46 measured levels of main-group defects in bulk crystals, placed in the middle of such stacks' channels, HSE06 gave a value for 43, and was 0.13 eV off on average (7% of the gap). That missed our marks, but beat predicting no change between like cases. Against 24 measured levels of transition metals placed likewise, HSE06 was 0.18 eV off on average (13% of the gap). That passed our check. Against 9 measured levels in insulators, which are less surely assigned, HSE06 gave a value for 7, and was 0.54 eV off on average (8% of the insulator's calculated gap), mostly too low. That missed our marks, but beat predicting no change between like cases. Against 36 measured valence offsets at insulators, HSE06 was 0.73 eV off on average (36% of their size), mostly too low. That missed our marks, but beat predicting no change between like cases. HSE06's isotropic hyperfine couplings were a median of 22% from 9 measured ones. That missed our marks, but beat predicting no change between like cases."], "members": [{"member": "Al", "note": "At mid-gap HSE06 has the charge 0 when bare, and +1 with the passivant. Bare: In HSE06 these atoms have left their sites in the clean stack, by up to 2.1 Å: in charge +2, O218. The energies and levels of such a charge include that rearrangement. Bare: In HSE06's charge +2 the stack's own anions have bonded to each other (O195–O218), which takes two holes. A level that makes such a bond may be the stack's own, and the search reaches it beside only some defects. With the passivant: In HSE06 these atoms have left their sites in the clean stack, by up to 2.1 Å: in charge +3, O218. The energies and levels of such a charge include that rearrangement. With the passivant: In charge +1 the atoms ended in different forms in HSE06 and r²SCAN, so part of their difference is one of structure. With the passivant: In HSE06's charge +3 the stack's own anions have bonded to each other (O195–O218), which takes two holes. A level that makes such a bond may be the stack's own, and the search reaches it beside only some defects.", "HSE06": 3.74, "HISS": 3.83, "r²SCAN": 3.45}, {"member": "Ge", "note": "At mid-gap HSE06 has the charge +1 when bare, and +2 with the passivant.", "HSE06": 3.64, "HISS": 3.65, "r²SCAN": 3.35}, {"member": "Hf", "note": "At mid-gap HSE06 has the charge +1 when bare, and +2 with the passivant. With the passivant: In charge +2 the atoms ended in different forms in HSE06 and r²SCAN, so part of their difference is one of structure.", "HSE06": 3.59, "HISS": 3.75, "r²SCAN": 3.27}, {"member": "Mg", "note": "At mid-gap HSE06 has the charge −1 when bare, and 0 with the passivant. Bare: In HSE06's charge +1 the stack's own anions have bonded to each other (O218–O250), which takes two holes. A level that makes such a bond may be the stack's own, and the search reaches it beside only some defects. With the passivant: In HSE06's charge +2 the stack's own anions have bonded to each other (O218–O250), which takes two holes. A level that makes such a bond may be the stack's own, and the search reaches it beside only some defects.", "HSE06": 4.15, "HISS": 4.24, "r²SCAN": 3.84}, {"member": "Si", "note": "At mid-gap HSE06 has the charge +1 when bare, and +2 with the passivant.", "HSE06": 3.9, "HISS": 4.02, "r²SCAN": 3.59}, {"member": "Sn", "note": "At mid-gap HSE06 has the charge +1 when bare, and +2 with the passivant.", "HSE06": 3.67, "HISS": 3.75, "r²SCAN": 3.35}, {"member": "Ti", "note": "At mid-gap HSE06 has the charge +1 when bare, and +2 with the passivant.", "HSE06": 3.71, "HISS": 3.79, "r²SCAN": 3.41}, {"member": "W", "note": "At mid-gap HSE06 has the charge +3 when bare, and +4 with the passivant. In HSE06's charge +4 and +3 the passivant isn't bonded to W261, as it is in the rest. A level between the two sorts moves the passivant, which may have a barrier. With the passivant: In charge +3 and +2 the atoms ended in different forms in HSE06 and r²SCAN, so part of their difference is one of structure.", "HSE06": 3.69, "HISS": 3.81, "r²SCAN": 3.35}], "agreement": {"margin": 0.05, "all methods": {"on_each_member's_sign": {"agree": 8, "disagree": 0}, "on_each_pair's_order": {"agree": 18, "disagree": 1, "too_close_to_tell": 9}}, "HISS against HSE06": {"on_each_member's_sign": {"agree": 8, "disagree": 0}, "on_each_pair's_order": {"agree": 18, "disagree": 0, "too_close_to_tell": 10}, "mean_difference": 0.0937, "mean_absolute_difference_as_percent_of_the_mean_size": 2.5, "mean_absolute_difference_in_changes_between_members_as_percent_of_their_mean_size": 25.1}, "r²SCAN against HSE06": {"on_each_member's_sign": {"agree": 8, "disagree": 0}, "on_each_pair's_order": {"agree": 20, "disagree": 0, "too_close_to_tell": 8}, "mean_difference": -0.31, "mean_absolute_difference_as_percent_of_the_mean_size": 8.2, "mean_absolute_difference_in_changes_between_members_as_percent_of_their_mean_size": 10.3}}}, {"quantity": "the energy that passivation takes up, in eV, with atoms exchanged with their elements and the Fermi level at mid-gap in amorphous In₃GaZn₂O₈", "methods_and_checks": ["Plane-wave PAW DFT, with waves that fade out about a cutoff of 510 eV and end at 561, the one k-point (¼, ¼, ¼) and 0.01 eV of Gaussian smearing. The meta-GGA r²SCAN and the screened hybrid HSE06 each relaxed all the atoms, at a fixed lattice. The learned potential PET-MAD proposed the forms. Each defect is in its lowest held charge, and a group such as OH is whole unless a note says otherwise. A layer's band edges are calculated apart, in the same functional on a k-mesh, and lined up by the potential at its inner atoms. They are the bulk material's, and lack a thin layer's confinement, though a monolayer's are those of the lone sheet. A crystal's have r²SCAN's shift from spin–orbit coupling, which nothing else has, and a glass's lie in the tails of its bands. Against 10 measured activation energies of H₂'s reaction with dangling bonds and of the H's loss, with zero-point terms, HSE06 was 0.35 eV off on average (16% of their size). That missed our marks, but beat predicting no change between like cases. The others' mean misses were: HISS 0.36 eV (17%), r²SCAN 0.39 eV (18%). At the Si and Ge of a channel, its barriers counted from H₂ in the gas were on average 0.33 eV too low (21%), and its energies to free an H atom 0.48 eV too high (18%). Some of the measured barriers count from H₂ dissolved in the oxide, which could move that first error by 0.1 eV (6%) either way. Those are all in Si, SiGe, SiC or SiO₂, and no other material's, passivant's or step's energy was checked. r²SCAN's anharmonic X–H stretches were on average 2.6% from 12 measured ones, some of them on free surfaces. That failed our check, as it did no better between like cases than predicting no change. Against 10 measured levels of dangling bonds at Si and SiC under SiO₂, HSE06 was 0.58 eV off on average (28% of the gap). That failed our check, as it did no better between like cases than predicting no change. On Si its +1/0 levels were on average 0.31 eV too low (28%), and its 0/−1 levels 0.13 eV too high (12%). On SiC those of a C adatom over a second-layer C, which may not be the measured centre, were 2.01 eV too high (62%). Against 46 measured levels of main-group defects in bulk crystals, placed in the middle of such stacks' channels, HSE06 gave a value for 43, and was 0.13 eV off on average (7% of the gap). That missed our marks, but beat predicting no change between like cases. Against 24 measured levels of transition metals placed likewise, HSE06 was 0.18 eV off on average (13% of the gap). That passed our check. Against 9 measured levels in insulators, which are less surely assigned, HSE06 gave a value for 7, and was 0.54 eV off on average (8% of the insulator's calculated gap), mostly too low. That missed our marks, but beat predicting no change between like cases. Against 36 measured valence offsets at insulators, HSE06 was 0.73 eV off on average (36% of their size), mostly too low. That missed our marks, but beat predicting no change between like cases. HSE06's isotropic hyperfine couplings were a median of 22% from 9 measured ones. That missed our marks, but beat predicting no change between like cases."], "members": [{"member": "Al", "note": "At mid-gap HSE06 has the charge 0 when bare, and +1 with the passivant. Bare: In HSE06 these atoms have left their sites in the clean stack, by up to 2.1 Å: in charge +2, O218. The energies and levels of such a charge include that rearrangement. Bare: In HSE06's charge +2 the stack's own anions have bonded to each other (O195–O218), which takes two holes. A level that makes such a bond may be the stack's own, and the search reaches it beside only some defects. With the passivant: In HSE06 these atoms have left their sites in the clean stack, by up to 2.1 Å: in charge +3, O218. The energies and levels of such a charge include that rearrangement. With the passivant: In charge +1 the atoms ended in different forms in HSE06 and r²SCAN, so part of their difference is one of structure. With the passivant: In HSE06's charge +3 the stack's own anions have bonded to each other (O195–O218), which takes two holes. A level that makes such a bond may be the stack's own, and the search reaches it beside only some defects.", "HSE06": -1.48, "HISS": -1.56, "r²SCAN": -1.11}, {"member": "Ge", "note": "At mid-gap HSE06 has the charge +1 when bare, and +2 with the passivant.", "HSE06": -1.38, "HISS": -1.39, "r²SCAN": -1.01}, {"member": "Hf", "note": "At mid-gap HSE06 has the charge +1 when bare, and +2 with the passivant. With the passivant: In charge +2 the atoms ended in different forms in HSE06 and r²SCAN, so part of their difference is one of structure.", "HSE06": -1.33, "HISS": -1.48, "r²SCAN": -0.94}, {"member": "Mg", "note": "At mid-gap HSE06 has the charge −1 when bare, and 0 with the passivant. Bare: In HSE06's charge +1 the stack's own anions have bonded to each other (O218–O250), which takes two holes. A level that makes such a bond may be the stack's own, and the search reaches it beside only some defects. With the passivant: In HSE06's charge +2 the stack's own anions have bonded to each other (O218–O250), which takes two holes. A level that makes such a bond may be the stack's own, and the search reaches it beside only some defects.", "HSE06": -1.88, "HISS": -1.97, "r²SCAN": -1.51}, {"member": "Si", "note": "At mid-gap HSE06 has the charge +1 when bare, and +2 with the passivant.", "HSE06": -1.64, "HISS": -1.76, "r²SCAN": -1.26}, {"member": "Sn", "note": "At mid-gap HSE06 has the charge +1 when bare, and +2 with the passivant.", "HSE06": -1.4, "HISS": -1.49, "r²SCAN": -1.01}, {"member": "Ti", "note": "At mid-gap HSE06 has the charge +1 when bare, and +2 with the passivant.", "HSE06": -1.45, "HISS": -1.53, "r²SCAN": -1.08}, {"member": "W", "note": "At mid-gap HSE06 has the charge +3 when bare, and +4 with the passivant. In HSE06's charge +4 and +3 the passivant isn't bonded to W261, as it is in the rest. A level between the two sorts moves the passivant, which may have a barrier. With the passivant: In charge +3 and +2 the atoms ended in different forms in HSE06 and r²SCAN, so part of their difference is one of structure.", "HSE06": -1.43, "HISS": -1.55, "r²SCAN": -1.02}], "agreement": {"margin": 0.05, "all methods": {"on_each_member's_sign": {"agree": 8, "disagree": 0}, "on_each_pair's_order": {"agree": 18, "disagree": 1, "too_close_to_tell": 9}}, "HISS against HSE06": {"on_each_member's_sign": {"agree": 8, "disagree": 0}, "on_each_pair's_order": {"agree": 18, "disagree": 0, "too_close_to_tell": 10}, "mean_difference": -0.0925, "mean_absolute_difference_as_percent_of_the_mean_size": 6.2, "mean_absolute_difference_in_changes_between_members_as_percent_of_their_mean_size": 24.0}, "r²SCAN against HSE06": {"on_each_member's_sign": {"agree": 8, "disagree": 0}, "on_each_pair's_order": {"agree": 20, "disagree": 0, "too_close_to_tell": 8}, "mean_difference": 0.381, "mean_absolute_difference_as_percent_of_the_mean_size": 25.4, "mean_absolute_difference_in_changes_between_members_as_percent_of_their_mean_size": 8.3}}}, {"quantity": "the level +3/+1 with the passivant, in eV over the valence edge of amorphous In₃GaZn₂O₈", "methods_and_checks": ["Plane-wave PAW DFT, with waves that fade out about a cutoff of 510 eV and end at 561, the one k-point (¼, ¼, ¼) and 0.01 eV of Gaussian smearing. The meta-GGA r²SCAN and the screened hybrid HSE06 each relaxed all the atoms, at a fixed lattice. The learned potential PET-MAD proposed the forms. Each defect is in its lowest held charge, and a group such as OH is whole unless a note says otherwise. A layer's band edges are calculated apart, in the same functional on a k-mesh, and lined up by the potential at its inner atoms. They are the bulk material's, and lack a thin layer's confinement, though a monolayer's are those of the lone sheet. A crystal's have r²SCAN's shift from spin–orbit coupling, which nothing else has, and a glass's lie in the tails of its bands. Against 10 measured activation energies of H₂'s reaction with dangling bonds and of the H's loss, with zero-point terms, HSE06 was 0.35 eV off on average (16% of their size). That missed our marks, but beat predicting no change between like cases. The others' mean misses were: HISS 0.36 eV (17%), r²SCAN 0.39 eV (18%). At the Si and Ge of a channel, its barriers counted from H₂ in the gas were on average 0.33 eV too low (21%), and its energies to free an H atom 0.48 eV too high (18%). Some of the measured barriers count from H₂ dissolved in the oxide, which could move that first error by 0.1 eV (6%) either way. Those are all in Si, SiGe, SiC or SiO₂, and no other material's, passivant's or step's energy was checked. r²SCAN's anharmonic X–H stretches were on average 2.6% from 12 measured ones, some of them on free surfaces. That failed our check, as it did no better between like cases than predicting no change. Against 10 measured levels of dangling bonds at Si and SiC under SiO₂, HSE06 was 0.58 eV off on average (28% of the gap). That failed our check, as it did no better between like cases than predicting no change. On Si its +1/0 levels were on average 0.31 eV too low (28%), and its 0/−1 levels 0.13 eV too high (12%). On SiC those of a C adatom over a second-layer C, which may not be the measured centre, were 2.01 eV too high (62%). Against 46 measured levels of main-group defects in bulk crystals, placed in the middle of such stacks' channels, HSE06 gave a value for 43, and was 0.13 eV off on average (7% of the gap). That missed our marks, but beat predicting no change between like cases. Against 24 measured levels of transition metals placed likewise, HSE06 was 0.18 eV off on average (13% of the gap). That passed our check. Against 9 measured levels in insulators, which are less surely assigned, HSE06 gave a value for 7, and was 0.54 eV off on average (8% of the insulator's calculated gap), mostly too low. That missed our marks, but beat predicting no change between like cases. Against 36 measured valence offsets at insulators, HSE06 was 0.73 eV off on average (36% of their size), mostly too low. That missed our marks, but beat predicting no change between like cases. HSE06's isotropic hyperfine couplings were a median of 22% from 9 measured ones. That missed our marks, but beat predicting no change between like cases."], "members": [{"member": "Al", "note": "Bare: In HSE06 these atoms have left their sites in the clean stack, by up to 2.1 Å: in charge +2, O218. The energies and levels of such a charge include that rearrangement. Bare: In HSE06's charge +2 the stack's own anions have bonded to each other (O195–O218), which takes two holes. A level that makes such a bond may be the stack's own, and the search reaches it beside only some defects. With the passivant: In HSE06 these atoms have left their sites in the clean stack, by up to 2.1 Å: in charge +3, O218. The energies and levels of such a charge include that rearrangement. With the passivant: In charge +1 the atoms ended in different forms in HSE06 and r²SCAN, so part of their difference is one of structure. With the passivant: In HSE06's charge +3 the stack's own anions have bonded to each other (O195–O218), which takes two holes. A level that makes such a bond may be the stack's own, and the search reaches it beside only some defects.", "HSE06": 0.59, "HISS": 1.03, "TASK": -0.53, "r²SCAN": -0.34}, {"member": "W", "note": "In HSE06's charge +4 and +3 the passivant isn't bonded to W261, as it is in the rest. A level between the two sorts moves the passivant, which may have a barrier. With the passivant: In charge +3 and +2 the atoms ended in different forms in HSE06 and r²SCAN, so part of their difference is one of structure.", "HSE06": 2.46, "HISS": 2.97, "TASK": 1.62, "r²SCAN": 1.54}], "agreement": {"margin": 0.05, "HISS against HSE06": {"on_each_member's_sign": {"agree": 2, "disagree": 0}, "on_each_pair's_order": {"agree": 1, "disagree": 0}, "mean_difference": 0.475, "mean_absolute_difference_as_percent_of_the_mean_size": 31.1, "mean_absolute_difference_in_changes_between_members_as_percent_of_their_mean_size": 3.7}, "TASK against HSE06": {"on_each_member's_sign": {"agree": 1, "disagree": 1}, "on_each_pair's_order": {"agree": 1, "disagree": 0}, "mean_difference": -0.98, "mean_absolute_difference_as_percent_of_the_mean_size": 64.3, "mean_absolute_difference_in_changes_between_members_as_percent_of_their_mean_size": 15.0}, "r²SCAN against HSE06": {"on_each_member's_sign": {"agree": 1, "disagree": 1}, "on_each_pair's_order": {"agree": 1, "disagree": 0}, "mean_difference": -0.925, "mean_absolute_difference_as_percent_of_the_mean_size": 60.7, "mean_absolute_difference_in_changes_between_members_as_percent_of_their_mean_size": 0.5}}}, {"quantity": "the level +2/+1 with the passivant, in eV over the valence edge of amorphous In₃GaZn₂O₈", "methods_and_checks": ["Plane-wave PAW DFT, with waves that fade out about a cutoff of 510 eV and end at 561, the one k-point (¼, ¼, ¼) and 0.01 eV of Gaussian smearing. The meta-GGA r²SCAN and the screened hybrid HSE06 each relaxed all the atoms, at a fixed lattice. The learned potential PET-MAD proposed the forms. Each defect is in its lowest held charge, and a group such as OH is whole unless a note says otherwise. A layer's band edges are calculated apart, in the same functional on a k-mesh, and lined up by the potential at its inner atoms. They are the bulk material's, and lack a thin layer's confinement, though a monolayer's are those of the lone sheet. A crystal's have r²SCAN's shift from spin–orbit coupling, which nothing else has, and a glass's lie in the tails of its bands. Against 10 measured activation energies of H₂'s reaction with dangling bonds and of the H's loss, with zero-point terms, HSE06 was 0.35 eV off on average (16% of their size). That missed our marks, but beat predicting no change between like cases. The others' mean misses were: HISS 0.36 eV (17%), r²SCAN 0.39 eV (18%). At the Si and Ge of a channel, its barriers counted from H₂ in the gas were on average 0.33 eV too low (21%), and its energies to free an H atom 0.48 eV too high (18%). Some of the measured barriers count from H₂ dissolved in the oxide, which could move that first error by 0.1 eV (6%) either way. Those are all in Si, SiGe, SiC or SiO₂, and no other material's, passivant's or step's energy was checked. r²SCAN's anharmonic X–H stretches were on average 2.6% from 12 measured ones, some of them on free surfaces. That failed our check, as it did no better between like cases than predicting no change. Against 10 measured levels of dangling bonds at Si and SiC under SiO₂, HSE06 was 0.58 eV off on average (28% of the gap). That failed our check, as it did no better between like cases than predicting no change. On Si its +1/0 levels were on average 0.31 eV too low (28%), and its 0/−1 levels 0.13 eV too high (12%). On SiC those of a C adatom over a second-layer C, which may not be the measured centre, were 2.01 eV too high (62%). Against 46 measured levels of main-group defects in bulk crystals, placed in the middle of such stacks' channels, HSE06 gave a value for 43, and was 0.13 eV off on average (7% of the gap). That missed our marks, but beat predicting no change between like cases. Against 24 measured levels of transition metals placed likewise, HSE06 was 0.18 eV off on average (13% of the gap). That passed our check. Against 9 measured levels in insulators, which are less surely assigned, HSE06 gave a value for 7, and was 0.54 eV off on average (8% of the insulator's calculated gap), mostly too low. That missed our marks, but beat predicting no change between like cases. Against 36 measured valence offsets at insulators, HSE06 was 0.73 eV off on average (36% of their size), mostly too low. That missed our marks, but beat predicting no change between like cases. HSE06's isotropic hyperfine couplings were a median of 22% from 9 measured ones. That missed our marks, but beat predicting no change between like cases."], "members": [{"member": "Ge", "note": "In HSE06 these two charges are never the lowest together.", "HSE06": 3.13, "HISS": 3.71, "TASK": 2.33, "r²SCAN": 2.08}, {"member": "W", "note": "In HSE06 these two charges are never the lowest together. In HSE06's charge +4 and +3 the passivant isn't bonded to W261, as it is in the rest. A level between the two sorts moves the passivant, which may have a barrier. With the passivant: In charge +3 and +2 the atoms ended in different forms in HSE06 and r²SCAN, so part of their difference is one of structure.", "HSE06": 2.29, "HISS": 2.64, "TASK": 1.51, "r²SCAN": 1.51}], "agreement": {"margin": 0.05, "HISS against HSE06": {"on_each_member's_sign": {"agree": 2, "disagree": 0}, "on_each_pair's_order": {"agree": 1, "disagree": 0}, "mean_difference": 0.465, "mean_absolute_difference_as_percent_of_the_mean_size": 17.2, "mean_absolute_difference_in_changes_between_members_as_percent_of_their_mean_size": 27.4}, "TASK against HSE06": {"on_each_member's_sign": {"agree": 2, "disagree": 0}, "on_each_pair's_order": {"agree": 1, "disagree": 0}, "mean_difference": -0.79, "mean_absolute_difference_as_percent_of_the_mean_size": 29.2, "mean_absolute_difference_in_changes_between_members_as_percent_of_their_mean_size": 2.4}, "r²SCAN against HSE06": {"on_each_member's_sign": {"agree": 2, "disagree": 0}, "on_each_pair's_order": {"agree": 1, "disagree": 0}, "mean_difference": -0.915, "mean_absolute_difference_as_percent_of_the_mean_size": 33.8, "mean_absolute_difference_in_changes_between_members_as_percent_of_their_mean_size": 32.1}}}, {"quantity": "the level +2/0 with the passivant, in eV over the valence edge of amorphous In₃GaZn₂O₈", "methods_and_checks": ["Plane-wave PAW DFT, with waves that fade out about a cutoff of 510 eV and end at 561, the one k-point (¼, ¼, ¼) and 0.01 eV of Gaussian smearing. The meta-GGA r²SCAN and the screened hybrid HSE06 each relaxed all the atoms, at a fixed lattice. The learned potential PET-MAD proposed the forms. Each defect is in its lowest held charge, and a group such as OH is whole unless a note says otherwise. A layer's band edges are calculated apart, in the same functional on a k-mesh, and lined up by the potential at its inner atoms. They are the bulk material's, and lack a thin layer's confinement, though a monolayer's are those of the lone sheet. A crystal's have r²SCAN's shift from spin–orbit coupling, which nothing else has, and a glass's lie in the tails of its bands. Against 10 measured activation energies of H₂'s reaction with dangling bonds and of the H's loss, with zero-point terms, HSE06 was 0.35 eV off on average (16% of their size). That missed our marks, but beat predicting no change between like cases. The others' mean misses were: HISS 0.36 eV (17%), r²SCAN 0.39 eV (18%). At the Si and Ge of a channel, its barriers counted from H₂ in the gas were on average 0.33 eV too low (21%), and its energies to free an H atom 0.48 eV too high (18%). Some of the measured barriers count from H₂ dissolved in the oxide, which could move that first error by 0.1 eV (6%) either way. Those are all in Si, SiGe, SiC or SiO₂, and no other material's, passivant's or step's energy was checked. r²SCAN's anharmonic X–H stretches were on average 2.6% from 12 measured ones, some of them on free surfaces. That failed our check, as it did no better between like cases than predicting no change. Against 10 measured levels of dangling bonds at Si and SiC under SiO₂, HSE06 was 0.58 eV off on average (28% of the gap). That failed our check, as it did no better between like cases than predicting no change. On Si its +1/0 levels were on average 0.31 eV too low (28%), and its 0/−1 levels 0.13 eV too high (12%). On SiC those of a C adatom over a second-layer C, which may not be the measured centre, were 2.01 eV too high (62%). Against 46 measured levels of main-group defects in bulk crystals, placed in the middle of such stacks' channels, HSE06 gave a value for 43, and was 0.13 eV off on average (7% of the gap). That missed our marks, but beat predicting no change between like cases. Against 24 measured levels of transition metals placed likewise, HSE06 was 0.18 eV off on average (13% of the gap). That passed our check. Against 9 measured levels in insulators, which are less surely assigned, HSE06 gave a value for 7, and was 0.54 eV off on average (8% of the insulator's calculated gap), mostly too low. That missed our marks, but beat predicting no change between like cases. Against 36 measured valence offsets at insulators, HSE06 was 0.73 eV off on average (36% of their size), mostly too low. That missed our marks, but beat predicting no change between like cases. HSE06's isotropic hyperfine couplings were a median of 22% from 9 measured ones. That missed our marks, but beat predicting no change between like cases."], "members": [{"member": "Ge", "HSE06": 2.38, "HISS": 2.94, "TASK": 1.56, "r²SCAN": 1.44}, {"member": "Mg", "note": "Bare: In HSE06's charge +1 the stack's own anions have bonded to each other (O218–O250), which takes two holes. A level that makes such a bond may be the stack's own, and the search reaches it beside only some defects. With the passivant: In HSE06's charge +2 the stack's own anions have bonded to each other (O218–O250), which takes two holes. A level that makes such a bond may be the stack's own, and the search reaches it beside only some defects.", "HSE06": 0.81, "HISS": 1.28, "TASK": -0.28, "r²SCAN": -0.12}], "agreement": {"margin": 0.05, "HISS against HSE06": {"on_each_member's_sign": {"agree": 2, "disagree": 0}, "on_each_pair's_order": {"agree": 1, "disagree": 0}, "mean_difference": 0.515, "mean_absolute_difference_as_percent_of_the_mean_size": 32.3, "mean_absolute_difference_in_changes_between_members_as_percent_of_their_mean_size": 5.7}, "TASK against HSE06": {"on_each_member's_sign": {"agree": 1, "disagree": 1}, "on_each_pair's_order": {"agree": 1, "disagree": 0}, "mean_difference": -0.955, "mean_absolute_difference_as_percent_of_the_mean_size": 59.9, "mean_absolute_difference_in_changes_between_members_as_percent_of_their_mean_size": 17.2}, "r²SCAN against HSE06": {"on_each_member's_sign": {"agree": 1, "disagree": 1}, "on_each_pair's_order": {"agree": 1, "disagree": 0}, "mean_difference": -0.935, "mean_absolute_difference_as_percent_of_the_mean_size": 58.6, "mean_absolute_difference_in_changes_between_members_as_percent_of_their_mean_size": 0.6}}}]}